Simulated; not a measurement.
{"formula": "Na2PdO2", "space_group": "Immm", "property": "orbital make-up of the electronic states", "method": {"name": "r²SCAN, with Löwdin's projections of the states", "program": "our DFT code", "known_error": "In our tests on 61 crystals, our DFT code and VASP agreed within 0.05 eV on a centre and 1 point on a share nine times in ten, but another choice of orbitals often changes a share by 10 to 60% of itself, and typically moves a centre by 0.1 eV, or by 0.3 for an early metal's d and 0.7 for a metal's p."}, "notes": ["Our DFT code projects the states on free atoms' orbitals, made orthogonal by Löwdin's method, and our own script averages over energy, so counts and shares are approximate.", "A shell's centre is the mean energy of the middle 80% of its filled states, over all its element's atoms, and its marks are the means around their 10% and 90% points. Its count includes its share of the bonds, so a formally empty shell has one too.", "What a shell has below the lowest energy that is counted, as in the 2s bands of N, O and F, is left out, so its count can be short.", "Energies are from the valence-band top, and states are counted down to −12 eV. A shell may have gaps between its marks, so its centre is a mean and needn't be a level. Weight in a distant band can pull a mark far out, and the centre too.", "The shares of the highest filled and the lowest empty state are means over any states that are degenerate with them. Those within 0.3 eV can differ, since a flatter band nearby can outweigh that state.", "The rest of the states lies in shells that aren't named, such as most elements' outer s, or in no orbital, as between the atoms. Most metals' empty p shells aren't projected on, so their neighbours' counts and shares take in part of that weight.", "The remaining notes are on the crystal's structure and ground state.", "In our tests on compounds of Rh, Ir, Pd, Pt or Au with oxygen or a halogen, the gap in r²SCAN was typically 30 to 50% narrower than HSE06's, which may itself be too wide."], "values": {"filled_shells": {"Pd 4d": {"electrons_per_atom": 8.6, "centre_eV": -2.46, "lower_mark_eV": -5.2, "upper_mark_eV": -0.6}, "O 2p": {"electrons_per_atom": 5.1, "centre_eV": -3.23, "lower_mark_eV": -5.3, "upper_mark_eV": -0.7}}, "shares_within_0.3_eV_of_the_valence_band_top_percent": {"O 2p": 50, "Pd 4d": 48, "the rest": 3}, "shares_within_0.3_eV_of_the_conduction_band_bottom_percent": {"Pd 4d": 52, "O 2p": 32, "the rest": 17}, "shares_of_the_highest_filled_state_percent": {"O 2p": 53, "Pd 4d": 46, "the rest": 1}, "shares_of_the_lowest_empty_state_percent": {"Pd 4d": 53, "O 2p": 26, "the rest": 21}}, "structure": {"cell": {"a": 3.071, "b": 4.549, "c": 9.63}, "sites": [["Na", "4i", 0, 0, 0.3201], ["Pd", "2a", 0, 0, 0], ["O", "4j", 0.5, 0, 0.14]], "relaxed_in": "r²SCAN", "starting_structure": "a calculated one, made by putting other elements into a structure from the Materials Project or the Crystallography Open Database and relaxing it with the learned potential PET-OMat"}, "ground_state": {"method": "r²SCAN", "program": "our DFT code", "energy_above_hull_meV_per_atom": 0, "magnetic_order": "none"}, "run_times": {"this_property": ["Our DFT code, r²SCAN single point with density of states (5 atoms, 9×9×9 k-mesh, 19×19×19 k-mesh for the density of states): 18 s on 16 vCPUs (Intel Xeon)."]}}